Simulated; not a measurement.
{"formula": "W2NiRh", "space_group": "Pmm2", "property": "optical response and colour of a metal", "method": {"name": "r²SCAN", "program": "dft", "known_error": "In our tests on 21 metals, its reflectance near 633 nm missed the measured one by 4 percentage points in the median, but by 19 to 28 in copper, TiN and AuAl₂, and in an earlier test by 38 in VN."}, "notes": ["The spectrum is that of independent particles, without local fields or spin–orbit coupling. The free electrons' damping isn't calculated, but taken as 0.1 eV. The transitions between bands are smeared by 0.1 eV, and their lifetimes, which would smooth peaks and dips, are left out.", "A reflectance is a flat surface's at normal incidence, and the colour is that of its mirror reflection in daylight. They and ε are means over polarisations. The film is free-standing and has that mean ε, and the sunlight is AM1.5G. The sphere is far smaller than the wavelength, and a value for a range is a mean over photon energy. The dip is the lowest clear local minimum from 390 to 750 nm, and its place is only rough.", "The lowest plasmon is taken as the first energy at which ε₁ rises through zero with an ε₂ under 2, or under 5 if that zero is sharp. The strongest peak of energy loss can lie far higher. Over 8 eV ε₁ often grazes zero, so the plasmon can be many eV wide, and another zero could have counted. Its energy hasn't been tested against measurement."], "values": {"unscreened_plasma_energy_of_free_electrons_eV": 5.53, "least_unscreened_plasma_energy_over_polarisations_eV": 4.25, "polarisation_of_plasmon_and_onset": "along a", "lowest_plasmon_eV": 15.13, "interband_onset_eV": null, "reflectance_percent": {"450 nm": 55, "550 nm": 56, "633 nm": 57, "650 nm": 58}, "permittivity_at_633_nm": {"ε1": 2.6, "ε2": 26}, "dip_in_reflectance": {"wavelength_nm": 480, "reflectance_percent": 54}, "interband_ε2": {"0.5 eV": 66, "0.75 eV": 59, "1 eV": 51, "1.25 eV": 38, "1.5 eV": 29, "2 eV": 25, "3 eV": 27, "5 eV": 14}, "colour_CIELAB": {"L*": 79, "a*": 1, "b*": 1, "C*": 1}, "sunlight_absorbed_by_an_opaque_piece_percent": 38, "daylight_through_a_10_nm_film_percent": 17, "width_of_hyperbolic_range_eV": 0.0, "absorption_of_a_small_sphere_in_water_um2_per_um3": {"400 to 700 nm": 9.1, "700 to 1350 nm": 4.0}, "mean_interband_ε2_from_800_to_2500_nm": 47}, "structure": {"cell": {"a": 2.702, "b": 4.336, "c": 4.749}, "sites": [["W", "1a", 0, 0, 0], ["W", "1b", 0, 0.5, 0.3455], ["Ni", "1c", 0.5, 0, 0.4942], ["Rh", "1d", 0.5, 0.5, 0.8273]], "relaxed_in": "r²SCAN", "starting_structure": "a calculated one from the Alexandria database"}, "ground_state": {"method": "r²SCAN", "program": "dft", "energy_above_hull_meV_per_atom": 107, "magnetic_order": "none"}, "notes_on_the_results": {"notes": ["The free electrons' plasma energy is 5.53 eV (6.9 along a, 5.1 along b and 4.2 along c). The plasmon is given for light polarised along a, where the crystal conducts best. That polarisation's ε₁ first rises through zero at 2.48 eV, but with an ε₂ of 21 that is too damped to count as a plasmon. The lowest zero that is sharp, or has little loss, is the plasmon at 15.13 eV.", "For light polarised along a, the ε₂ of the transitions between bands is already over 1 at 0.3 eV, the lowest energy that is looked at, so no onset is given. A clear window, in which it stays under 1 just above the plasmon, is looked for only where the plasmon lies under 5 eV.", "At 633 nm, by axis, ε is −5.6 + 30i along a, −0.31 + 26i along b and 14 + 23i along c. Depending on the polarisation, it reflects 63% along a, 58% along b and 51% along c, a contrast of 13 points by the unrounded values.", "The absorption of a small sphere of it in water has no strong, clear peak between 0.5 and 5 eV, but rises to 36 μm² per μm³ by 5 eV. The sphere's plasmon needs ε₁ near −3.5 and a small ε₂.", "From 1.41 eV to 2.48 eV, ε₁ is negative for one polarisation and positive for another, and that is the widest of several such stretches. But to count as hyperbolic it has to be larger in size than ε₂ in both, and no such range is 0.05 eV wide. Within that stretch it comes nearest at 2.04 eV, where ε is −5.6 + 28i along a, 1.3 + 25i along b and 14 + 24i along c."]}, "run_times": {"this_property": ["r²SCAN single point with independent-particle optics (4 atoms, 1,040 k-points, 520-point k-mesh for the optics, 71 bands, k·p interpolation between the k-points): 71 s on 4 vCPUs (AMD EPYC)."]}}